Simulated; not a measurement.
{"formula": "K2Fe2Br7", "space_group": "P-1", "property": "band gap", "method": {"name": "HSE06, without phonons or spin–orbit coupling", "program": "dft", "known_error": "In our tests on 44 magnetic insulators of 3d metals, HSE06 missed the measured gap, mostly an edge of absorption, by 0.7 eV on average, and was usually too wide."}, "notes": ["Those differ slightly, which adds to the error of any difference between the runs, and can by itself fail a check.", "Whether the gap is direct is judged in the zone of the magnetic cell, which is twice as large as the crystal's primitive cell and folds its bands.", "The remaining notes are on the crystal's structure and ground state.", "r²SCAN+U+rVV10 can choose the wrong magnetic order, or give one to a crystal that really has none.", "With a U, an order of the d orbitals can distort a crystal far more than it really does."], "caution": "The crystal's structure or ground state is in some doubt; see the notes after the results.", "structure": {"cell": {"a": 7.12, "b": 10.46, "c": 11.088, "alpha": 69.47, "beta": 78.13, "gamma": 71.24}, "sites": [["K", "2i", 0.1514, 0.4374, 0.2929], ["K", "2i", 0.2639, 0.0075, 0.7482], ["Fe", "2i", 0.1956, 0.8563, 0.4551], ["Fe", "2i", 0.3609, 0.2866, 0.9009], ["Br", "2i", 0.0423, 0.1166, 0.3374], ["Br", "2i", 0.044, 0.2432, 0.9454], ["Br", "2i", 0.0577, 0.6958, 0.4099], ["Br", "2i", 0.3454, 0.4982, 0.7307], ["Br", "2i", 0.3965, 0.8976, 0.1658], ["Br", "2i", 0.4702, 0.3045, 0.0802], ["Br", "2i", 0.487, 0.186, 0.4739]], "relaxed_in": "r²SCAN+U+rVV10 (U = 2.5 eV on Fe)", "starting_structure": "a calculated one from the Alexandria database"}, "values": {"band_gap_eV": 2.1, "gap_type": "direct", "least_direct_gap_eV": 2.1, "sizes_of_the_largest_moments_within_atomic_spheres_μB": {"Fe": 3.92, "Br": 0.15}}, "ground_state": {"method": "r²SCAN+U+rVV10", "program": "dft", "energy_above_hull_meV_per_atom": 38, "band_gap_eV": 1.56, "magnetic_order": "antiferromagnetic", "kind_of_order_is_decided_in_this_method": false}, "notes_on_the_results": {"notes": ["The remaining notes are on the crystal's structure and ground state.", "The crystal's relaxation began in space group C2/m with 11 atoms in the primitive cell, and didn't keep that symmetry.", "The magnetic order is undecided, since the orders that were compared may have ended in different structures or states.", "The pattern of the opposed spins is in doubt, since the order that was lowest in rougher runs seems to lack a change of structure by which the ground state gained.", "Against the structure on which the magnetic orders were first compared, the lowest one's relaxation strains the crystal by up to 14.9% and shifts atoms by up to 1.83 Å."]}, "run_times": {"this_property": ["HSE06 single point with band energies (44 atoms, 4 k-points, bands at 8 k-points, spin-polarised): 8.8 min on 32 vCPUs (Intel Xeon).", "PBEsol+U single point (44 atoms, 4 k-points, spin-polarised): 51 s on 4 vCPUs (Intel Xeon).", "PBEsol+U single point (44 atoms, 4 k-points, spin-polarised): 10 s on 16 vCPUs (Intel Xeon).", "PBEsol+U search for the lowest filling of the orbitals (44 atoms, 4 k-points, spin-polarised, light settings): 3.9 min on 16 vCPUs (Intel Xeon).", "HSE06 single point with band energies (44 atoms, 4 k-points, bands at 8 k-points, spin-polarised): 96 min on 32 vCPUs (Intel Xeon).", "Together these used 57 vCPU-hours."]}}